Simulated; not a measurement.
{"material": "C2/c Cu₆Sn₅(100) on P6₃/mmc Os(0001)", "family": "joints between two conductors", "design": {"substrate": "Os", "film": "Cu6Sn5", "fit": 1}, "method": "One abrupt interface between two stoichiometric slabs in vacuum, at 0 K, with the film strained to the substrate. Indices are on the axes of each space group's standard setting. Each crystal was relaxed beforehand in r²SCAN+rVV10 in VASP. The learned potential PET-MAD ranked its faces and endings, and with D3 chose the arrangement, and but for magnetic metals and some other magnets set the film's thinning and inner displacements and each slab's far face, which DFT holds as they are. r²SCAN+rVV10 in our DFT code (PAW, 480 eV, dipole correction) relaxed up to 6 Å on each side of the interface, and the same atoms of each slab alone, for up to three pairs of endings. The values are those of the pair with the highest work of separation less the cost of its two cuts, which is the potential's less what the bare slabs gain in DFT.", "check_against_measurements": {"summary": "The works were compared with published values for 30 pairs. The 6 pairs of solid elements, whose values rest on estimated surface energies, were 0.27 J/m² off (root mean square), but the 24 of a metal on a carbide, nitride or boride, mostly measured as liquid drops and then raised by 28% (the median by which the solid metals' calculated surface energies exceed their liquids' measured surface tensions), were 1.3 J/m² too high on average, and their differences hardly beat predicting none (1.15 against 1.26 J/m²). The work functions of 41 faces, nearly all of elements, were 0.31 eV off, and 0.11 eV too low on average. Works between other compounds, and the distance, are unchecked. About a fifth of the library was added after this comparison: most of its magnets, ordered alloys and semimetals, every crystal of over 24 atoms, and those with Pr, Nd or a noble gas.", "properties": {"work of separation": {"bar": "missed, with an error in a change of 1.18 J/m², against a bar of 0.45 and 1.44 for predicting no change", "least_change_taken_as_resolved": "1.45 J/m²"}, "contact potential": {"bar": "missed, with an error in a change of 0.41 eV, against a bar of 0.30 and 0.82 for predicting no change", "least_change_taken_as_resolved": "0.45 eV"}}}, "warnings": ["Nothing tests how far the two crystals would react in time, or whether this interface could be grown. Other faces, endings or oxygen contents can give very different values."], "substrate": {"formula": "Os", "space_group": "P6_3/mmc", "lattice_lengths_A": [2.728, 2.728, 4.315], "face": "(0001)", "cells_in_the_ending": 1, "outer_planes_before_relaxing": "Os, Os at 2.2 Å", "bare_work_function_eV": 5.47}, "film": {"formula": "Cu6Sn5", "space_group": "C2/c", "lattice_lengths_A": [10.944, 7.237, 9.824], "face": "(100)", "cells_in_the_ending": 1, "outer_planes_before_relaxing": "Cu₂Sn₂, Cu₂Sn₂ at 1.1 Å, Cu₂Sn₂ at 2.2 Å", "on_the_relaxed_bare_face": "each element's outermost atom lies at a depth of 0.0 Å for Sn and 0.1 Å for Cu", "note": "The lattice lengths are the unstrained crystal's, and the bare levels the strained film's.", "bare_work_function_eV": 4.58}, "fit": "1 cell of Cu₆Sn₅(100) on 11 of Os(0001), with [010] along [5-4-10], in 70.9 Å² and 132 atoms; the film is strained by +2.5% and −2.7% in the plane and +0.3% along its normal", "values": {"work_of_separation_J_per_m2": 3.27, "shortest_distance_across_A": 2.53, "contact_potential_eV": -0.89}, "standard_errors": {"work_of_separation_J_per_m2": 0.02, "contact_potential_eV": 0.03, "shortest_distance_across_A": 0.02}, "definitions": {"work_of_separation_J_per_m2": "The energy to part the interface into two relaxed slabs, with the film still strained.", "shortest_distance_across_A": "The shortest distance between an atom of the substrate and one of the film.", "contact_potential_eV": "The film's work function less the substrate's, on the bare faces that join.", "standard_errors": "Rough allowances for tied endings, a field in a slab, charge in r²SCAN's bands or a semimetal's gap on the k-mesh. They aren't statistical, and leave out the method's own error."}, "search": ["the learned potential PET-MAD, with D3's dispersion, relaxed 48 placings of 3 pairs of endings, and has a work of separation of 3.14 J/m² for this one", "Os ends, before relaxing and in one cell of its face, in Os, Os at 2.2 Å", "Cu₆Sn₅ ends, before relaxing and in one cell of its face, in Cu₂Sn₂, Cu₂Sn₂ at 1.1 Å, Cu₂Sn₂ at 2.2 Å"], "other_endings": ["in the same DFT with Cu₆Sn₅ ending in Cu₂Sn₂, Cu₂Sn₂ at 1.2 Å, Cu₄Sn₂ at 2.3 Å, which ranks 0.02 J/m² behind: contact potential −0.83 eV and work of separation 3.24 J/m², with a bare work function of 4.63 eV for Cu₆Sn₅ and Cu–Os nearest across (its joined cell's furthest atom, of Cu, moved 1.02 Å)", "in the same DFT with Cu₆Sn₅ ending in Cu₂Sn₂, Cu₄Sn₂ at 1.2 Å, Cu₂Sn₂ at 2.3 Å, which ranks 0.05 J/m² behind: contact potential −0.92 eV and work of separation 3.22 J/m², with a bare work function of 4.54 eV for Cu₆Sn₅ and Cu–Os nearest across (its joined cell's furthest atom, of Sn, moved 1.06 Å)", "another pair of endings ties with the first, in this ranking or in the potential's alone, so its values could have come first"], "bonding": "shortest distance across 2.53 Å (Cu–Os, the film's atom first); contacts within 1.17 times their covalent radii and 0.7 Å of both atoms' shortest: Cu–Os 16.9 per nm² at 2.53–2.90 Å, Sn–Os 16.9 per nm² at 2.65–3.13 Å", "structure": {"cell_A": [[-1.364, 7.089, 0.0], [-9.55, -2.363, 0.0], [0.0, 0.0, 40.96]], "symbols": "Os Os Os Os Os Os Os Os Os Os Os Os Os Os Os Os Os Os Os Os Os Os Os Os Os Os Os Os Os Os Os Os Os Os Os Os Os Os Os Os Os Os Os Os Os Os Os Os Os Os Os Os Os Os Os Os Os Os Os Os Os Os Os Os Os Os Sn Sn Cu Cu Cu Cu Cu Cu Sn Sn Cu Cu Sn Sn Cu Cu Sn Sn Sn Sn Cu Cu Sn Sn Cu Cu Cu Cu Cu Cu Sn Sn Cu Cu Sn Sn Cu Cu Sn Sn Sn Sn Cu Cu Sn Sn Cu Cu Cu Cu Cu Cu Sn Sn Cu Cu Sn Sn Cu Cu Sn Sn Sn Sn Cu Cu", "substrate_atoms": 66, "positions_from_the_learned_potential_A": [[-8.18, 1.58, 6.59], [-6.82, 0.79, 8.68], [-8.18, 1.58, 10.86], [-6.83, 0.79, 13.01], [-8.19, 1.57, 15.21], [-6.82, 0.77, 17.31], [-9.55, 3.94, 6.59], [-8.18, 3.15, 8.68], [-9.55, 3.94, 10.86], [-8.18, 3.15, 13.01], [-9.56, 3.92, 15.17], [-8.19, 3.19, 17.28], [-5.45, 1.58, 6.59], [-4.09, 0.79, 8.68], [-5.46, 1.58, 10.86], [-4.09, 0.79, 13.01], [-5.47, 1.56, 15.19], [-4.13, 0.78, 17.32], [-6.82, 3.94, 6.59], [-5.45, 3.15, 8.68], [-6.82, 3.94, 10.86], [-5.45, 3.15, 13.01], [-6.81, 3.94, 15.18], [-5.45, 3.12, 17.28], [-6.82, -0.79, 6.59], [-6.82, 5.51, 8.68], [-6.82, -0.79, 10.86], [-6.82, 5.51, 13.0], [-6.82, -0.78, 15.16], [-6.82, 5.53, 17.26], [-2.72, 1.58, 6.59], [-1.36, 0.79, 8.68], [-2.73, 1.58, 10.86], [-1.37, 0.79, 13.02], [-2.74, 1.58, 15.21], [-1.38, 0.77, 17.31], [-4.09, 3.94, 6.59], [-2.73, 3.15, 8.68], [-4.09, 3.94, 10.86], [-2.72, 3.15, 13.02], [-4.09, 3.92, 15.18], [-2.75, 3.16, 17.32], [-4.09, -0.79, 6.59], [-4.09, 5.51, 8.68], [-4.09, -0.79, 10.86], [-4.09, 5.51, 13.01], [-4.09, -0.77, 15.16], [-4.11, 5.5, 17.24], [-9.55, -0.79, 6.59], [-8.18, -1.57, 8.68], [-9.55, -0.79, 10.86], [-8.19, -1.57, 13.01], [-9.56, -0.77, 15.2], [-8.15, -1.59, 17.24], [-1.36, 3.94, 6.59], [-9.55, 0.79, 8.68], [-1.36, 3.94, 10.86], [-9.55, 0.79, 13.02], [-1.36, 3.93, 15.22], [-9.53, 0.8, 17.39], [-2.72, 6.3, 6.59], [-1.36, 5.51, 8.68], [-2.73, 6.3, 10.86], [-1.36, 5.51, 13.01], [-2.71, 6.3, 15.18], [-1.37, 5.51, 17.32], [-9.44, 3.87, 34.37], [-3.76, -0.12, 34.35], [-2.61, 6.48, 34.01], [-7.43, 5.54, 34.04], [-3.76, 2.39, 33.06], [-8.48, 1.55, 33.08], [-5.82, 0.81, 33.06], [-1.37, 4.44, 33.09], [-6.36, 3.32, 33.22], [-1.06, 1.88, 33.29], [-6.18, 5.83, 31.94], [-10.84, 4.4, 31.98], [-7.63, -0.83, 32.05], [-3.73, 5.0, 32.12], [-2.29, 2.91, 31.06], [-7.07, 1.75, 31.01], [-4.41, 1.17, 30.79], [-9.68, 2.3, 30.76], [-1.39, 0.58, 30.04], [-7.05, 4.26, 30.07], [-4.85, 5.96, 29.8], [-9.63, 4.82, 29.81], [-7.83, 0.31, 28.91], [-3.55, 3.78, 28.89], [-1.03, 3.03, 28.83], [-5.89, 2.19, 28.81], [-3.53, 6.31, 27.72], [-8.3, 5.13, 27.72], [-5.72, 4.56, 27.71], [-9.52, -1.4, 27.74], [-4.84, 0.03, 27.69], [-10.41, 3.13, 27.76], [-4.67, 2.49, 26.61], [-9.36, 0.97, 26.63], [-7.41, 2.85, 26.54], [-2.15, 1.75, 26.56], [-2.17, 6.61, 25.63], [-6.97, 5.48, 25.61], [-4.31, 4.96, 25.42], [-8.21, -1.12, 25.39], [-1.27, 4.3, 24.6], [-5.56, 0.93, 24.63], [-3.41, 2.65, 24.38], [-8.16, 1.42, 24.41], [-7.66, 4.02, 23.52], [-2.1, 0.47, 23.5], [-10.44, 4.35, 23.52], [-5.79, 5.95, 23.42], [-2.14, 2.87, 22.14], [-6.82, 1.75, 22.11], [-4.29, 1.22, 22.16], [-9.26, 2.32, 22.29], [-4.79, 3.73, 22.32], [-9.08, -0.25, 22.45], [-4.49, 6.29, 21.34], [-9.25, 4.7, 21.44], [-5.93, -0.58, 21.13], [-2.02, 5.44, 21.48], [-1.42, 3.83, 19.51], [-5.64, 1.66, 19.58], [-2.93, 1.59, 19.74], [-8.3, 2.14, 19.76], [-9.32, -1.1, 19.57], [-5.34, 4.62, 19.52], [-2.96, 6.29, 19.35], [-8.1, 4.84, 19.35]], "relaxed_positions_A": [[-8.18, 1.58, 6.59], [-6.82, 0.79, 8.68], [-8.18, 1.58, 10.86], [-6.82, 0.78, 13.04], [-8.18, 1.56, 15.2], [-6.8, 0.78, 17.32], [-9.55, 3.94, 6.59], [-8.18, 3.15, 8.68], [-9.55, 3.94, 10.86], [-8.18, 3.14, 13.05], [-9.56, 3.92, 15.17], [-8.19, 3.19, 17.26], [-5.45, 1.58, 6.59], [-4.09, 0.79, 8.68], [-5.46, 1.58, 10.86], [-4.09, 0.78, 13.04], [-5.47, 1.56, 15.19], [-4.12, 0.79, 17.3], [-6.82, 3.94, 6.59], [-5.45, 3.15, 8.68], [-6.82, 3.94, 10.86], [-5.45, 3.14, 13.05], [-6.81, 3.94, 15.17], [-5.45, 3.13, 17.27], [-6.82, -0.79, 6.59], [-6.82, 5.51, 8.68], [-6.82, -0.79, 10.86], [-6.82, 5.51, 13.04], [-6.81, -0.78, 15.16], [-6.82, 5.52, 17.25], [-2.72, 1.58, 6.59], [-1.36, 0.79, 8.68], [-2.73, 1.58, 10.86], [-1.37, 0.78, 13.06], [-2.73, 1.57, 15.19], [-1.37, 0.77, 17.28], [-4.09, 3.94, 6.59], [-2.73, 3.15, 8.68], [-4.09, 3.94, 10.86], [-2.72, 3.14, 13.05], [-4.09, 3.92, 15.18], [-2.72, 3.15, 17.3], [-4.09, -0.79, 6.59], [-4.09, 5.51, 8.68], [-4.09, -0.79, 10.86], [-4.09, 5.5, 13.05], [-4.09, -0.78, 15.16], [-4.1, 5.5, 17.24], [-9.55, -0.79, 6.59], [-8.18, -1.57, 8.68], [-9.55, -0.79, 10.86], [-8.19, -1.58, 13.05], [-9.55, -0.78, 15.19], [-8.14, -1.59, 17.23], [-1.36, 3.94, 6.59], [-9.55, 0.79, 8.68], [-1.36, 3.94, 10.86], [-9.55, 0.78, 13.06], [-1.36, 3.93, 15.21], [-9.54, 0.8, 17.36], [-2.72, 6.3, 6.59], [-1.36, 5.51, 8.68], [-2.73, 6.3, 10.86], [-1.37, 5.5, 13.05], [-2.72, 6.3, 15.18], [-1.37, 5.49, 17.3], [-9.42, 3.9, 34.36], [-3.74, -0.09, 34.34], [-2.59, 6.52, 34.0], [-7.41, 5.58, 34.03], [-3.74, 2.43, 33.05], [-8.46, 1.58, 33.07], [-5.8, 0.84, 33.05], [-1.35, 4.47, 33.08], [-6.34, 3.36, 33.21], [-1.04, 1.92, 33.28], [-6.16, 5.87, 31.93], [-10.82, 4.44, 31.97], [-7.61, -0.79, 32.04], [-3.71, 5.04, 32.11], [-2.27, 2.94, 31.05], [-7.04, 1.78, 31.0], [-4.39, 1.21, 30.78], [-9.66, 2.33, 30.75], [-1.37, 0.62, 30.03], [-7.03, 4.29, 30.06], [-4.82, 6.0, 29.79], [-9.6, 4.86, 29.8], [-7.81, 0.35, 28.9], [-3.53, 3.81, 28.88], [-1.01, 3.06, 28.82], [-5.87, 2.22, 28.8], [-3.51, 6.34, 27.71], [-8.28, 5.16, 27.71], [-5.7, 4.59, 27.7], [-9.5, -1.36, 27.73], [-4.82, 0.06, 27.68], [-10.39, 3.16, 27.75], [-4.65, 2.53, 26.6], [-9.33, 1.01, 26.62], [-7.39, 2.88, 26.53], [-2.13, 1.78, 26.55], [-2.15, 6.65, 25.62], [-6.95, 5.52, 25.6], [-4.29, 5.0, 25.41], [-8.18, -1.08, 25.38], [-1.25, 4.33, 24.59], [-5.54, 0.96, 24.62], [-3.39, 2.69, 24.37], [-8.14, 1.45, 24.4], [-7.63, 4.06, 23.52], [-2.08, 0.51, 23.49], [-10.42, 4.38, 23.53], [-5.76, 5.98, 23.43], [-2.16, 2.89, 22.11], [-6.82, 1.75, 22.11], [-4.29, 1.23, 22.15], [-9.21, 2.42, 22.25], [-4.79, 3.75, 22.33], [-9.09, -0.18, 22.46], [-4.46, 6.28, 21.36], [-9.22, 4.82, 21.48], [-5.89, -0.55, 21.09], [-1.99, 5.46, 21.48], [-1.46, 3.82, 19.52], [-5.65, 1.69, 19.58], [-2.94, 1.59, 19.7], [-8.33, 2.1, 19.7], [-9.34, -1.13, 19.56], [-5.33, 4.63, 19.5], [-2.96, 6.29, 19.35], [-8.1, 4.84, 19.35]], "largest_force_eV_per_A": 0.043}, "run_times": ["structure search with the learned potential PET-MAD and D3 (132 atoms): 296 s on 16 vCPUs (AMD EPYC).", "r²SCAN+rVV10 relaxation of a slab in our DFT code, 7 runs (66 to 132 atoms): 49 to 318 s each on 16 vCPUs (AMD EPYC).", "r²SCAN+rVV10 single point of a slab in our DFT code, 3 runs (132 atoms): 278 to 459 s each on 60 vCPUs (AMD EPYC).", "r²SCAN+rVV10 single point of a slab in our DFT code, 4 runs (66 atoms): 79 to 133 s each on 16 vCPUs (AMD EPYC)."]}